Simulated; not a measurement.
{"formula": "Fe0.467Co0.533Ti2S4", "space_group": "C2/m", "property": "random alloy", "of": {"alloy": "Fe1-xCoxTi2S4", "x": 0.533}, "method": {"name": "r²SCAN on a special quasirandom cell of 105 atoms, at 0 K and without the entropy of mixing", "program": "The DFT code, and icet 4.0 for the arrangement", "known_error": "We have no test on such alloys, and in our tests on eight alloys of two metals, the mixing energy missed the measured or fitted one by 17 meV per atom on average, and by 48 in Cu–Au."}, "notes": ["In our tests on small cells of metals, the k-points left errors of up to 4 meV per atom in the mixing energy. That couldn't be checked here, and the error may be larger.", "In our tests two codes' mixing energies differed by up to 1.3 meV per atom, which here would be 0.04 eV in the interaction parameter.", "In our tests on metals, r²SCAN made strong magnets' moments 14% too large on average, and gave moments to many that have no magnetic order, which can also shift a mixing energy.", "Without a U, r²SCAN's gap in a compound with moments on an open d shell can be several times too narrow, or missing.", "The cell has only 15 shared sites, so it is a rough stand-in for a random alloy.", "The distances are means over each shared site's 6 nearest atoms."], "caution": "Some of these results are doubtful; see the notes after them.", "values": {"mixing_energy_meV_per_atom": 1.8, "interaction_parameter_eV_per_shared_site": 0.051, "formation_energy_eV_per_atom": -1.334, "net_spin_moment_μB_per_atom": 0.24, "mean_sizes_of_spin_moments_in_atomic_spheres_μB": {"Co": 1.87, "Fe": 3.02, "Ti": 0.35}, "density_g_per_cm3": 4.01, "volume_Å3_per_atom": 16.64, "volume_above_vegards_law_percent": 0.3, "mean_nearest_neighbour_distances_Å": {"Fe–S": 2.44, "Co–S": 2.42}}, "structure": {"cell": {"a": 12.867, "b": 3.427, "c": 5.955, "beta": 117.44}, "sites": [[{"Fe": 0.467, "Co": 0.533}, "2a", 0, 0, 0], ["Ti", "4i", 0.2548, 0, 0.2416], ["S", "4i", 0.1205, 0, 0.7921], ["S", "4i", 0.3728, 0, 0.7082]], "relaxed_in": "r²SCAN", "starting_structure": "one between the relaxed FeTi2S4 and CoTi2S4, both begun in the structure of FeTi2S4, which is a calculated one from the Materials Project"}, "ground_state": {"method": "r²SCAN", "program": "dft", "energy_above_hull_meV_per_atom": 11}, "notes_on_the_results": {"notes": ["Those differ slightly, which adds to the error of any difference between the runs, and can by itself fail a check.", "One of its two starts of the spins gave no result, and may have been far lower, so its energies are only upper limits.", "Among measured and predicted phases the hull is of CoTi3S6 (R-3), FeTi3S6 (R-3) and FeCo (Pm-3m), and lies 9 meV per atom below the end members in this structure, from which the mixing energy is taken.", "The cell's spins were started in the ferrimagnetic order that was found for FeTi2S4. Another cell, which was started in CoTi2S4's order, gave no result. No other start was tried, so a lower state may exist, and a real alloy's spins may be disordered. The mixing energy is taken from each end member's own lowest state, which for CoTi2S4 is antiferromagnetic.", "Of its spins, 30 of the 30 on Ti ended against the net moment, and none had turned over.", "The structure is the supercell's average, in FeTi2S4's symmetry, and the atoms lie up to 0.04 Å from its sites. A learned potential took the relaxation's first steps, and DFT finished it.", "The formation energy is relative to ferromagnetic fcc Co (lower in r²SCAN than its usual form), ferromagnetic bcc Fe, ω-Ti (lower in r²SCAN than its usual form) and orthorhombic S₈."]}, "run_times": {"this_property": ["r²SCAN single point, 2 runs (7 atoms, spin-polarised): 9 s (80 k-points) and 65 s (384 k-points, light settings) on 4 vCPUs.", "r²SCAN single point, 3 runs (7 atoms, spin-polarised, light settings): from 69 s (432 k-points) to 93 s (384 k-points) on 16 vCPUs, summing to 3.9 min.", "r²SCAN relaxation (7 atoms, 384 k-points, spin-polarised, 6 steps): 45 s on 4 vCPUs (Intel Xeon 6975P-C).", "r²SCAN relaxation (14 atoms, 225 k-points, spin-polarised, 5 steps): 31 s on 16 vCPUs (Intel Xeon).", "r²SCAN single point, 16 runs: from 11 s (7 atoms, 432 k-points, spin-polarised, light settings) to 3.2 min (28 atoms, 108 k-points, spin-polarised, light settings) on 4 vCPUs, summing to 11 min.", "r²SCAN single point (28 atoms, 144 k-points, spin-polarised, light settings): 48 s on 16 vCPUs (Intel Xeon).", "r²SCAN single point with band energies (7 atoms, 960 k-points, bands at 483 k-points, spin-polarised): 53 s on 4 vCPUs (AMD EPYC 9R45).", "The learned potential PET-OMat, first guess at the structure, which DFT may not use (7 atoms): 8 s on 4 vCPUs (Intel Xeon).", "r²SCAN single point, 2 runs (7 atoms): 7 s (80 k-points, spin-polarised) and 11 s (384 k-points, light settings) on 4 vCPUs (AMD EPYC).", "r²SCAN single point, 22 runs (spin-polarised): from 7 s (7 atoms, 432 k-points, light settings) to 14 min (105 atoms, 60 k-points) on 16 vCPUs, summing to 21 min.", "r²SCAN relaxation, 4 runs (spin-polarised): from 17 s (7 atoms, 384 k-points, 7 steps) to 20 min (105 atoms, 36 k-points, 6 steps) on 16 vCPUs, summing to 21 min.", "r²SCAN single point with band energies (14 atoms, 512 k-points, bands at 484 k-points, spin-polarised): 55 s on 16 vCPUs (AMD EPYC).", "The learned potential PET-OMat, relaxations of the shaken end members, with the choice of their supercell, 2 runs: 46 s (105 atoms) and 64 s (112 atoms) on 4 vCPUs (Intel Xeon).", "icet and the learned potential PET-OMat, search for a special quasirandom structure, and its relaxation to start DFT from, 2 runs: 47 s (105 atoms) and 52 s (112 atoms) on 4 vCPUs (Intel Xeon).", "r²SCAN relaxation, unconverged (112 atoms, 3×3×3 k-mesh, spin-polarised, 6 steps): 77 min on 16 vCPUs (AMD EPYC).", "r²SCAN relaxation, with its SCF unconverged, 2 runs (112 atoms, 3×3×3 k-mesh, spin-polarised): 4.2 to 16 h each on 16 vCPUs.", "r²SCAN relaxation, out of memory (112 atoms, 3×3×3 k-mesh, spin-polarised): 4 s on 32 vCPUs (AMD EPYC).", "Together these used 358 vCPU-hours.", "Its runs, timed or not, include those on its pure end members."]}}